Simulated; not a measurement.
{"formula": "Cu2MgSnSe4", "space_group": "P-42m", "property": "effective masses", "method": {"name": "HSE06 with spin–orbit coupling and without phonons, as the bare bands' conductivity masses, averaged over each edge's carriers at 300 K", "program": "dft"}, "notes": ["The remaining notes are on the crystal's structure and ground state.", "r²SCAN puts Cu's and Ag's filled d levels too high, so such a compound's gap is typically 0.6 to 1.1 eV too narrow, and can close."], "caution": "Some of these results are doubtful; see the notes after them.", "values": {"electron_mass_mₑ": 0.21, "electron_mass_in_the_lightest_direction_mₑ": 0.2, "electron_mass_in_the_heaviest_direction_mₑ": 0.22, "electron_density_of_states_mass_mₑ": 0.2, "effective_density_of_conduction_states_at_300_K_per_cm3": 2.3e+18, "hole_mass_mₑ": 0.78, "hole_density_of_states_mass_mₑ": 0.99, "effective_density_of_valence_states_at_300_K_per_cm3": 2.5e+19}, "structure": {"cell": {"a": 5.795, "c": 5.714}, "sites": [["Cu", "2e", 0.5, 0, 0], ["Mg", "1b", 0.5, 0.5, 0.5], ["Sn", "1c", 0, 0, 0.5], ["Se", "4n", 0.2518, 0.2518, 0.2259]], "relaxed_in": "r²SCAN", "starting_structure": "a calculated one from the Open Quantum Materials Database"}, "ground_state": {"method": "r²SCAN", "program": "dft", "energy_above_hull_meV_per_atom": 25, "magnetic_order": "none"}, "notes_on_the_results": {"notes": ["Electrons at 300 K, from the DFT code's levels in HSE06, with spin–orbit coupling. The sums are on a k-mesh of 32,768 points, calculated only where there are carriers. HSE06's levels were found at 62 distinct points, and give a gap of 0.39 eV. The electrons lie in one valley at A. Another minimum is 0.17 eV further from the gap, in one valley at Γ.", "Over all their valleys, the conductivity mass is 0.20 mₑ in the ab plane and 0.22 along c, with a harmonic mean of 0.21. The density-of-states mass is 0.20 mₑ, and so the complexity factor is 1.0, which is that mass over the conductivity mass's harmonic mean in all three directions, both unrounded, to the power 3/2. Among the calculated states within 0.1 eV of the edge and the valleys within 0.2 eV, the next band lies at least 1.91 eV higher at the same wavevector. At the centre of the edge's valley, the two are 2.93 eV apart.", "HSE06 can misplace one valley against another by 0.1 eV. The assured values, the least that such an error leaves, are 0.20 mₑ for the density-of-states mass and 1.0 for the complexity factor, with no valley beyond 0.2 eV moved towards the edge. Such an error would hardly change the conductivity mass.", "By our limits, HSE06 was made self-consistent on a thinned k-mesh here. In our tests such a mesh left light masses up to 7% off where the direct gap was under 0.8 eV.", "The least direct gap is only 0.57 eV. Light masses often go nearly as that gap, and then share HSE06's error in it. Their mean at 300 K can be well above the mass at the edge itself.", "Holes at 300 K, from the DFT code's levels in HSE06, with spin–orbit coupling. The sums are on a k-mesh of 13,824 points, calculated only where there are carriers. HSE06's levels were found at 153 distinct points, and give a gap of 0.39 eV. The holes lie in one valley at Γ.", "Over all their valleys, the conductivity mass is 0.78 mₑ in all directions. The density-of-states mass is 0.99 mₑ, and so the complexity factor is 1.4, which is that mass over the conductivity mass's harmonic mean in all three directions, both unrounded, to the power 3/2. Somewhere among the calculated states within 0.1 eV of the edge, the band comes within 0.015 eV of the next."], "on_the_method": {"known_error": "We have no test on so narrow a gap, and in our tests on 15 crystals without moments and with gaps over 1 eV, HSE06's electron masses were typically 10% from the measured ones, while holes' are less sure."}}, "run_times": {"this_property": ["HSE06 single point with band energies, 2 runs (8 atoms, 5×5×5 k-mesh): 42 s (bands at 2 k-points) and 48 s (bands at 5 k-points) on 16 vCPUs (AMD EPYC).", "HSE06 single point (8 atoms, 5×5×5 k-mesh): 39 s on 16 vCPUs (AMD EPYC).", "r²SCAN single point with band energies, 2 runs (8 atoms, 36 k-points, bands at 33 k-points): 15 to 16 s each on 4 vCPUs (AMD EPYC).", "HSE06+SOC single point with band energies, 30 runs (8 atoms, 36 k-points): from 98 s (bands at 1 k-point) to 5.9 min (bands at 11 k-points) on 16 vCPUs (AMD EPYC), summing to 1.8 h.", "Together these used 29 vCPU-hours."]}}